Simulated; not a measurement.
{"material": "amorphous B₀.₆Ga₀.₄O₁.₅ on GaP", "family": "amorphous insulators on silicon, germanium and other cubic channels", "design": {"channel": "GaP", "host": "B", "guest": "Ga", "share": 0.4, "nitrogen": 0}, "what": "one cell of amorphous B₀.₆Ga₀.₄O₁.₅", "formula": "Ga20B30O75", "method": "Quenched from the melt with the learned potential PET-MAD, which also gave the vibrations, and relaxed with its cell in r²SCAN (our DFT code). The gap with vibrations is from one snapshot, so its difference from the gap at rest is noisy. A gap is at Γ. It passes over one filled level for every 20 anions, and up to as many empty ones that are spread over fewer than ten atoms. The optical permittivity is from r²SCAN in VASP.", "check_against_measurements": {"summary": "This method failed its check, against internal photoemission from one group on 12 channels and photoemission from seven groups on silicon. Between channels, a change in the insulator's conduction edge over the channel's valence edge was 0.68 eV off (root mean square), where 0.5 was allowed and predicting no change gives 0.70. A change of insulator was 0.69 eV off for electrons, against 0.64, and 0.87 for holes, against 0.92. Without silica, both were about twice as far off as predicting no change. Against internal photoemission, the conduction edges of insulators other than silica lay 0.5 eV too low on silicon, on average, and 0.5 eV too high on germanium. Barriers for holes were 0.7 eV too high on average, and Al₂O₃'s and HfO₂'s on silicon 0.9 to 2.3 eV too high. Nine of the alloy channels weren't compared, SiGe among them. The channel's gap, which the barrier for electrons subtracts, is unchecked, as are the density, the permittivity and the bonds.", "properties": {}}, "caveats": ["By our own rule, a cell is partly crystallised if its cations' strongest Bragg peak is over half a perfect crystal's. Glassy ones have 0.15 to 0.4 of it, and some lie between.", "The hybrid's gaps of these glasses can miss those of real films by about 2 eV either way. Silica's is 9.9 eV against a measured 8.9 (Afanas'ev and Stesmans, 2000)."], "quench_ps": 14.7, "partly_crystallised": false, "density_g_cm3": 2.963, "optical_permittivity_zz": 2.486, "gap_ev": {"r2scan": 4.176, "hse06": 5.397, "dielectric_dependent_pbe0": 7.783, "dielectric_dependent_pbe0_with_vibrations": 7.284}, "cations": {"B": {"anions_around": 3.167, "median_bond_angstrom": 1.379}, "Ga": {"anions_around": 4.55, "median_bond_angstrom": 1.88}}, "largest_force_left_ev_angstrom": 0.052, "structure_from_learned_potential": {"lattice_angstrom": [[11.859, 0.0, 0.0], [0.0, 11.859, 0.0], [0.0, 0.0, 11.859]], "sites_fractional": [["O", 0.7645, 0.7149, 0.4191], ["O", 0.4051, 0.6824, 0.2449], ["O", 0.1491, 0.0014, 0.6712], ["O", 0.6927, 0.5691, 0.6107], ["B", 0.5541, 0.3026, 0.6357], ["Ga", 0.738, 0.814, 0.0568], ["B", 0.1119, 0.9847, 0.5618], ["B", 0.6847, 0.5826, 0.094], ["O", 0.003, 0.5461, 0.4391], ["O", 0.6841, 0.8515, 0.6036], ["Ga", 0.2767, 0.0288, 0.764], ["Ga", 0.7276, 0.3307, 0.7876], ["Ga", 0.0698, 0.9363, 0.8143], ["O", 0.8504, 0.8606, 0.9701], ["O", 0.5788, 0.3285, 0.3417], ["O", 0.2833, 0.1177, 0.3933], ["O", 0.0588, 0.8869, 0.5385], ["B", 0.3919, 0.5985, 0.6985], ["B", 0.0999, 0.6099, 0.3905], ["B", 0.3653, 0.1926, 0.3579], ["O", 0.3887, 0.1074, 0.7042], ["Ga", 0.0082, 0.603, 0.5828], ["B", 0.6136, 0.2161, 0.9947], ["B", 0.3458, 0.7617, 0.3001], ["O", 0.0034, 0.4106, 0.0991], ["B", 0.3297, 0.4269, 0.1563], ["B", 0.654, 0.4374, 0.9614], ["B", 0.2799, 0.5005, 0.3461], ["O", 0.3846, 0.4849, 0.3878], ["O", 0.7052, 0.6646, 0.0089], ["O", 0.2929, 0.3725, 0.0636], ["O", 0.8686, 0.4042, 0.4838], ["O", 0.5559, 0.9062, 0.2845], ["B", 0.8389, 0.951, 0.8915], ["O", 0.2301, 0.7734, 0.2845], ["Ga", 0.5092, 0.2943, 0.2086], ["O", 0.1033, 0.7811, 0.1316], ["O", 0.571, 0.3591, 0.7346], ["B", 0.0481, 0.3088, 0.1111], ["Ga", 0.7616, 0.6193, 0.8667], ["O", 0.3855, 0.2124, 0.2493], ["O", 0.1256, 0.2439, 0.4], ["O", 0.0561, 0.3801, 0.867], ["B", 0.9331, 0.4525, 0.3976], ["B", 0.1404, 0.7321, 0.2295], ["Ga", 0.8187, 0.8503, 0.3582], ["B", 0.3923, 0.8053, 0.7756], ["O", 0.0796, 0.6377, 0.2691], ["Ga", 0.0189, 0.6961, 0.9866], ["O", 0.7366, 0.9521, 0.4387], ["O", 0.077, 0.7934, 0.7517], ["O", 0.5515, 0.1899, 0.6298], ["O", 0.9232, 0.6393, 0.0896], ["O", 0.3917, 0.8372, 0.3757], ["O", 0.3348, 0.7011, 0.7435], ["O", 0.073, 0.851, 0.9606], ["O", 0.6928, 0.4717, 0.0708], ["O", 0.7497, 0.1573, 0.8038], ["B", 0.6594, 0.0738, 0.8406], ["O", 0.0882, 0.2538, 0.2035], ["Ga", 0.4573, 0.4173, 0.8415], ["B", 0.1062, 0.8819, 0.0678], ["Ga", 0.7491, 0.7041, 0.5784], ["O", 0.1308, 0.985, 0.105], ["O", 0.1587, 0.0536, 0.8694], ["O", 0.2544, 0.4686, 0.2337], ["O", 0.9702, 0.8375, 0.3623], ["B", 0.8641, 0.4065, 0.6003], ["O", 0.6021, 0.8768, 0.0906], ["O", 0.5929, 0.5578, 0.3938], ["O", 0.4247, 0.2425, 0.4451], ["O", 0.0511, 0.2386, 0.011], ["O", 0.4527, 0.6146, 0.6066], ["O", 0.551, 0.4886, 0.9346], ["Ga", 0.7308, 0.5904, 0.3322], ["O", 0.7442, 0.4685, 0.8702], ["O", 0.7459, 0.7432, 0.775], ["O", 0.5469, 0.3669, 0.5371], ["B", 0.0025, 0.2952, 0.9139], ["B", 0.0382, 0.8143, 0.4513], ["O", 0.9324, 0.4819, 0.6615], ["O", 0.0936, 0.7109, 0.4652], ["B", 0.6542, 0.9119, 0.5042], ["O", 0.7459, 0.8545, 0.2184], ["O", 0.0041, 0.3844, 0.3254], ["O", 0.7175, 0.9625, 0.8553], ["O", 0.8589, 0.5085, 0.3041], ["Ga", 0.5622, 0.53, 0.5435], ["B", 0.4954, 0.8852, 0.3795], ["B", 0.0729, 0.2944, 0.3129], ["O", 0.6077, 0.1166, 0.9381], ["Ga", 0.1597, 0.1074, 0.0177], ["B", 0.5015, 0.1101, 0.6985], ["B", 0.3241, 0.2827, 0.9925], ["B", 0.846, 0.1534, 0.8712], ["O", 0.3844, 0.2974, 0.8973], ["O", 0.5401, 0.9138, 0.4831], ["O", 0.5824, 0.2223, 0.102], ["Ga", 0.4809, 0.5554, 0.2852], ["B", 0.1771, 0.1423, 0.4239], ["O", 0.2905, 0.1773, 0.0208], ["O", 0.5769, 0.038, 0.7527], ["B", 0.6278, 0.8821, 0.2009], ["O", 0.8796, 0.0619, 0.9283], ["O", 0.1286, 0.6135, 0.9097], ["O", 0.6575, 0.6222, 0.1982], ["O", 0.9221, 0.6389, 0.8516], ["O", 0.4475, 0.4416, 0.1728], ["B", 0.5146, 0.3113, 0.4319], ["Ga", 0.0266, 0.5144, 0.8042], ["O", 0.1186, 0.5768, 0.6897], ["O", 0.2007, 0.5522, 0.4095], ["O", 0.6604, 0.3114, 0.94], ["Ga", 0.9663, 0.5314, 0.1877], ["O", 0.1154, 0.067, 0.4834], ["O", 0.9116, 0.925, 0.7904], ["Ga", 0.1827, 0.6862, 0.782], ["Ga", 0.9138, 0.7713, 0.7538], ["Ga", 0.638, 0.8662, 0.7554], ["O", 0.9026, 0.7166, 0.6094], ["O", 0.3673, 0.5051, 0.7564], ["O", 0.5036, 0.8009, 0.7784], ["O", 0.9004, 0.2562, 0.8742], ["O", 0.3172, 0.8855, 0.8049], ["O", 0.7953, 0.3328, 0.6525]]}, "structure_after_r2scan": {"lattice_angstrom": [[11.679, 0.288, 0.104], [0.288, 11.641, 0.172], [0.104, 0.172, 12.04]], "sites_fractional": [["O", 0.7622, 0.7206, 0.4302], ["O", 0.4081, 0.6853, 0.2353], ["O", 0.1432, 0.0079, 0.6746], ["O", 0.687, 0.5694, 0.615], ["B", 0.5551, 0.3045, 0.6317], ["Ga", 0.7769, 0.7745, 0.0738], ["B", 0.1132, 0.9894, 0.5659], ["B", 0.6785, 0.5636, 0.0913], ["O", 0.9989, 0.5554, 0.442], ["O", 0.673, 0.86, 0.6044], ["Ga", 0.2685, 0.0412, 0.7662], ["Ga", 0.7285, 0.3233, 0.7829], ["Ga", 0.0687, 0.9386, 0.8126], ["O", 0.8613, 0.8347, 0.9584], ["O", 0.5852, 0.3339, 0.339], ["O", 0.2891, 0.1234, 0.3997], ["O", 0.0709, 0.8868, 0.5446], ["B", 0.3848, 0.6034, 0.6972], ["B", 0.1005, 0.6107, 0.393], ["B", 0.3725, 0.1952, 0.3611], ["O", 0.3819, 0.118, 0.7052], ["Ga", 0.0108, 0.6027, 0.5854], ["B", 0.6111, 0.2082, 0.9972], ["B", 0.3482, 0.7669, 0.2907], ["O", 0.002, 0.4264, 0.0961], ["B", 0.3327, 0.4282, 0.1529], ["B", 0.654, 0.4278, 0.9562], ["B", 0.2831, 0.4972, 0.3405], ["O", 0.391, 0.4814, 0.3776], ["O", 0.708, 0.6458, 0.0096], ["O", 0.2944, 0.374, 0.0642], ["O", 0.8692, 0.4092, 0.4821], ["O", 0.57, 0.9007, 0.2758], ["B", 0.8365, 0.9389, 0.8913], ["O", 0.2291, 0.7767, 0.2838], ["Ga", 0.5193, 0.2924, 0.21], ["O", 0.1074, 0.78, 0.1284], ["O", 0.5718, 0.3606, 0.7279], ["B", 0.0442, 0.3186, 0.1114], ["Ga", 0.7511, 0.6101, 0.8623], ["O", 0.3937, 0.2138, 0.2532], ["O", 0.1239, 0.2524, 0.3981], ["O", 0.0483, 0.3706, 0.8659], ["B", 0.9315, 0.4655, 0.3982], ["B", 0.1416, 0.7357, 0.2292], ["Ga", 0.8247, 0.8541, 0.3699], ["B", 0.3833, 0.8091, 0.7766], ["O", 0.0785, 0.6439, 0.2728], ["Ga", 0.0079, 0.7093, 0.9782], ["O", 0.7346, 0.9607, 0.4407], ["O", 0.073, 0.7904, 0.7577], ["O", 0.5507, 0.19, 0.6304], ["O", 0.9154, 0.6631, 0.0976], ["O", 0.3943, 0.8446, 0.3592], ["O", 0.3263, 0.7075, 0.7426], ["O", 0.0823, 0.8571, 0.9582], ["O", 0.6833, 0.4514, 0.0682], ["O", 0.747, 0.1488, 0.8073], ["B", 0.6546, 0.0667, 0.8472], ["O", 0.0879, 0.2629, 0.2037], ["Ga", 0.4598, 0.4204, 0.8396], ["B", 0.1136, 0.882, 0.0644], ["Ga", 0.7443, 0.7067, 0.5878], ["O", 0.137, 0.984, 0.1031], ["O", 0.1458, 0.0663, 0.8678], ["O", 0.2556, 0.4712, 0.2304], ["O", 0.978, 0.8494, 0.3729], ["B", 0.8646, 0.4066, 0.5975], ["O", 0.6375, 0.8585, 0.0899], ["O", 0.5873, 0.5741, 0.3953], ["O", 0.4327, 0.2439, 0.4444], ["O", 0.0399, 0.2404, 0.0198], ["O", 0.4415, 0.6167, 0.6024], ["O", 0.5572, 0.4962, 0.9197], ["Ga", 0.724, 0.6096, 0.3337], ["O", 0.7529, 0.4539, 0.8706], ["O", 0.7379, 0.7385, 0.7694], ["O", 0.5494, 0.3698, 0.5326], ["B", 0.9944, 0.2874, 0.9171], ["B", 0.0478, 0.8185, 0.4582], ["O", 0.9306, 0.4798, 0.6585], ["O", 0.1018, 0.7091, 0.469], ["B", 0.6482, 0.9183, 0.5014], ["O", 0.7658, 0.8318, 0.2296], ["O", 0.0083, 0.4037, 0.3201], ["O", 0.7134, 0.9515, 0.8604], ["O", 0.8566, 0.5263, 0.3065], ["Ga", 0.5607, 0.5363, 0.5413], ["B", 0.5003, 0.8868, 0.3663], ["B", 0.075, 0.3056, 0.3096], ["O", 0.6018, 0.1085, 0.9434], ["Ga", 0.1586, 0.1091, 0.0151], ["B", 0.4964, 0.1144, 0.7015], ["B", 0.3268, 0.2842, 0.9933], ["B", 0.8416, 0.1412, 0.877], ["O", 0.3941, 0.299, 0.9022], ["O", 0.5355, 0.9161, 0.4702], ["O", 0.592, 0.2131, 0.1061], ["Ga", 0.4892, 0.5539, 0.2754], ["B", 0.1789, 0.1485, 0.4265], ["O", 0.2887, 0.1781, 0.0167], ["O", 0.5705, 0.038, 0.7605], ["B", 0.6492, 0.8687, 0.1986], ["O", 0.871, 0.0466, 0.9383], ["O", 0.1197, 0.6091, 0.9168], ["O", 0.6479, 0.6022, 0.1957], ["O", 0.9138, 0.6311, 0.8506], ["O", 0.4514, 0.4403, 0.1659], ["B", 0.5193, 0.316, 0.4291], ["Ga", 0.0167, 0.5081, 0.8035], ["O", 0.1168, 0.5703, 0.6958], ["O", 0.1995, 0.5406, 0.4082], ["O", 0.6502, 0.3035, 0.9349], ["Ga", 0.9692, 0.5429, 0.1931], ["O", 0.1168, 0.0732, 0.4866], ["O", 0.9069, 0.9279, 0.7877], ["Ga", 0.1788, 0.6748, 0.7895], ["Ga", 0.91, 0.7713, 0.7534], ["Ga", 0.6286, 0.8683, 0.757], ["O", 0.9013, 0.7215, 0.611], ["O", 0.3605, 0.5094, 0.7583], ["O", 0.4967, 0.7973, 0.7765], ["O", 0.8976, 0.2425, 0.8759], ["O", 0.3093, 0.8936, 0.8097], ["O", 0.7993, 0.328, 0.6493]]}, "run_times": ["r²SCAN and HSE06 on the channel's crystal in our DFT code (8 atoms): 15 s on 16 vCPUs (AMD EPYC).", "melt, quench and vibrations of the glass with PET-MAD, 6 runs (125 atoms): 2,158 to 3,386 s each on 4 vCPUs (AMD EPYC).", "r²SCAN relaxation of the glass in our DFT code, 6 runs (125 atoms): 205 to 811 s each on 16 vCPUs (AMD EPYC, Intel Xeon).", "levels of the glass in our DFT code, once with HSE06 and twice with dielectric-dependent PBE0, 6 runs (125 atoms): 286 to 542 s each on 16 vCPUs (AMD EPYC).", "melt and quench of the insulator on the channel with PET-MAD, 10 runs (250 atoms): 810 to 1,609 s each on 16 vCPUs (AMD EPYC, Intel Xeon).", "r²SCAN relaxation of the stack in our DFT code, 10 runs (250 atoms): 189 to 366 s each on 16 vCPUs (AMD EPYC, Intel Xeon)."]}